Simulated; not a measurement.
{"formula": "Cu2HgSnSe4", "space_group": "Pmn2_1", "property": "dielectric response", "method": {"name": "r²SCAN perturbation theory for the field, and r²SCAN+rVV10 finite displacements for the vibrations, at 0 K", "program": "dft", "known_error": "In our tests against measurements, in r²SCAN, electronic permittivities were typically 5% off (81 crystals)."}, "notes": ["HSE06, or a U, can also open a gap in a crystal that is really a metal, and an insulator's response then doesn't apply to it.", "The remaining notes are on the crystal's structure and ground state.", "The ground state's two gaps alone don't show whether spin–orbit coupling has inverted the bands.", "r²SCAN+rVV10 puts Cu's and Ag's filled d levels too high, so such a compound's gap is typically 0.6 to 1.1 eV too narrow, and can close."], "caution": "The crystal's structure or ground state is in some doubt; see the notes after the results.", "values": {"static_permittivity": null, "electronic_permittivity": null, "ionic_permittivity": null, "refractive_index": null, "principal_refractive_indices": null, "birefringence": null, "reflectance_below_the_gap": null, "electronic_polarisability_Å3_per_formula_unit": null, "static_permittivity_tensor": null, "electronic_permittivity_tensor": null, "born_charges_e": null, "infrared_active_frequencies_cm-1": null, "permittivity_that_each_adds": null, "other_optical_frequencies_cm-1": null, "highest_polar_longitudinal_frequency_cm-1": null}, "structure": {"cell": {"a": 8.212, "b": 7.027, "c": 6.734}, "sites": [["Cu", "4b", 0.2496, 0.1656, 0], ["Hg", "2a", 0, 0.3434, 0.4963], ["Sn", "2a", 0, 0.6696, 0.0016], ["Se", "2a", 0, 0.3152, 0.1011], ["Se", "2a", 0, 0.7033, 0.6192], ["Se", "4b", 0.2453, 0.8516, 0.1437]], "relaxed_in": "r²SCAN+rVV10", "starting_structure": "a calculated one from the Open Quantum Materials Database"}, "ground_state": {"method": "r²SCAN+rVV10", "program": "dft", "energy_above_hull_meV_per_atom": 12, "magnetic_order": "none"}, "notes_on_the_results": {"notes": ["No permittivity is given. In r²SCAN+rVV10 the crystal has no gap, so it screens a steady field completely.", "The crystal has no gap in r²SCAN+rVV10, and a separate run found one of 0.34 eV in HSE06. Band gap in HSE06, with spin–orbit coupling: 0.27 eV, against 0.34 eV without it.", "The remaining notes are on the crystal's structure and ground state.", "Another structure of this formula, a measured one (COD 1531986) in space group I-42m, lies 6 meV per atom below the crystal."]}}